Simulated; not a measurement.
{"formula": "InPO4", "space_group": "Cmcm", "property": "orbital make-up of the electronic states", "method": {"name": "r²SCAN, with Löwdin's projections of the states", "program": "our DFT code", "known_error": "In our tests on 61 crystals, our DFT code and VASP agreed within 0.05 eV on a centre and 1 point on a share nine times in ten, but another choice of orbitals often changes a share by 10 to 60% of itself, and typically moves a centre by 0.1 eV, or by 0.3 for an early metal's d and 0.7 for a metal's p."}, "notes": ["Our DFT code projects the states on free atoms' orbitals, made orthogonal by Löwdin's method, and our own script averages over energy, so counts and shares are approximate.", "A shell's centre is the mean energy of the middle 80% of its filled states, over all its element's atoms, and its marks are the means around their 10% and 90% points. Its count includes its share of the bonds, so a formally empty shell has one too.", "What a shell has below the lowest energy that is counted, as in the 2s bands of N, O and F, is left out, so its count can be short.", "Energies are from the valence-band top, and states are counted down to −12 eV, or −17 for In 5s. A shell may have gaps between its marks, so its centre is a mean and needn't be a level. Weight in a distant band can pull a mark far out, and the centre too.", "The shares of the highest filled and the lowest empty state are means over any states that are degenerate with them. Those within 0.3 eV can differ, since a flatter band nearby can outweigh that state.", "The rest of the states lies in shells that aren't named, such as most elements' outer s, or in no orbital, as between the atoms.", "These states are calculated without spin–orbit coupling, which would split In 5p.", "The remaining notes are on the crystal's structure and ground state.", "The gap in r²SCAN is typically 20 to 30% too narrow, by our tests."], "values": {"filled_shells": {"In 5s": {"electrons_per_atom": 0.5, "centre_eV": -6.28, "lower_mark_eV": -8.6, "upper_mark_eV": -3.1}, "In 5p": {"electrons_per_atom": 0.7, "centre_eV": -4.74, "lower_mark_eV": -7.8, "upper_mark_eV": -2.3}, "P 3p": {"electrons_per_atom": 1.0, "centre_eV": -5.16, "lower_mark_eV": -6.6, "upper_mark_eV": -2.9}, "O 2p": {"electrons_per_atom": 5.0, "centre_eV": -2.95, "lower_mark_eV": -6.5, "upper_mark_eV": -0.7}}, "shares_within_0.3_eV_of_the_valence_band_top_percent": {"O 2p": 97, "the rest": 2}, "shares_within_0.3_eV_of_the_conduction_band_bottom_percent": {"In 5s": 57, "O 2p": 5, "P 3p": 3, "In 5p": 2, "the rest": 33}, "shares_of_the_highest_filled_state_percent": {"O 2p": 98, "the rest": 2}, "shares_of_the_lowest_empty_state_percent": {"In 5s": 60, "P 3p": 3, "O 2p": 2, "the rest": 34}}, "structure": {"cell": {"a": 5.334, "b": 8.029, "c": 6.813}, "sites": [["In", "4a", 0, 0, 0], ["P", "4c", 0, 0.3528, 0.25], ["O", "8f", 0, 0.2537, 0.0609], ["O", "8g", 0.2389, 0.4666, 0.25]], "relaxed_in": "r²SCAN", "starting_structure": "a measured one from the Crystallography Open Database"}, "ground_state": {"method": "r²SCAN", "program": "our DFT code", "energy_above_hull_meV_per_atom": 0, "magnetic_order": "none"}, "run_times": {"this_property": ["Our DFT code, r²SCAN single point with density of states (12 atoms, 144 k-points, 1,352-point k-mesh for the density of states): 10 s on 16 vCPUs (AMD EPYC)."]}}